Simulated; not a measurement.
{"series": "H going under CsCl-type RuSi(110)", "what_changes": "the coverage", "about": "These values are gathered from the members' own records, and the series may have further members that aren't given here. A pair of members is compared in the methods that have both. The methods disagree on it if two put it in opposite orders, each by more than any stated margin, and it's otherwise too close to tell if one is within that margin. Signs are counted likewise. A percentage is null where the mean size is within the margin. Agreement between methods doesn't show that they're right.", "quantities": [{"quantity": "the shallow state's energy over that on the face, in eV", "methods_and_checks": ["Plane-wave PAW DFT in VASP 6.6.1, with its usual datasets at 450 eV. rev-vdW-DF2 made the structures, from the proposals of the learned potential PET-MAD. RPBE, BEEF-vdW and r²SCAN+rVV10 are single points on those, with all lengths scaled to each one's own lattice. The face is an ideal one, in a small cell with no other defect, and energies are electronic unless they say otherwise. The shallow zone is the first 2 to 3 Å under the face, and the deep one the next as many. The values are for one atom going under, while any others stay on the face. Our check against measurements, mostly quoted ones, had only lone atoms in pure metals, with no halogen and only two on a lattice site. It added the interstitials' zero-point energies. For the deepest H's energy against the enthalpy of solution in the bulk, in 14 cases (H), rev-vdW-DF2 was off by a mean 0.11 eV (24% of their mean size), and by 21% in the changes between them, which met our mark. The first figure is 42% in RPBE, 52% in BEEF-vdW and 23% in r²SCAN+rVV10. For the face's state against the deepest, beside the enthalpy of segregation, in 15 cases (C, S, Si and H), rev-vdW-DF2 was off by a mean 0.29 eV (23% of their mean size), and by 56% in the changes between them, which missed our mark. The first figure is 25% in RPBE, 25% in BEEF-vdW and 30% in r²SCAN+rVV10. Those on a lattice site were off by 0.70 eV (50%) and 0.75 eV (79%), against measurements that we had marked beforehand as weak. For the barriers against measured ones, most of which are of diffusion in the bulk and were set beside the inner hop's, in 15 cases (C, H, N and O), rev-vdW-DF2 was off by a mean 0.24 eV (18% of their mean size), and by 34% in the changes between them, which missed our mark. The first figure is 17% in RPBE, 19% in BEEF-vdW and 19% in r²SCAN+rVV10."], "members": [{"member": "1.4 on each nm²", "rev-vdW-DF2": 1.1, "RPBE": 1.11, "BEEF-vdW": 1.15, "r²SCAN+rVV10": 1.19}, {"member": "9.6 on each nm²", "rev-vdW-DF2": 1.29, "RPBE": 1.21, "BEEF-vdW": 1.28, "r²SCAN+rVV10": 1.36}], "agreement": {"margin": 0.05, "all methods": {"on_each_member's_sign": {"agree": 2, "disagree": 0}, "on_each_pair's_order": {"agree": 1, "disagree": 0}}, "RPBE against rev-vdW-DF2": {"on_each_member's_sign": {"agree": 2, "disagree": 0}, "on_each_pair's_order": {"agree": 1, "disagree": 0}, "mean_difference": -0.035, "mean_absolute_difference_as_percent_of_the_mean_size": 3.8, "mean_absolute_difference_in_changes_between_members_as_percent_of_their_mean_size": 47.4}, "BEEF-vdW against rev-vdW-DF2": {"on_each_member's_sign": {"agree": 2, "disagree": 0}, "on_each_pair's_order": {"agree": 1, "disagree": 0}, "mean_difference": 0.02, "mean_absolute_difference_as_percent_of_the_mean_size": 2.5, "mean_absolute_difference_in_changes_between_members_as_percent_of_their_mean_size": 31.6}, "r²SCAN+rVV10 against rev-vdW-DF2": {"on_each_member's_sign": {"agree": 2, "disagree": 0}, "on_each_pair's_order": {"agree": 1, "disagree": 0}, "mean_difference": 0.08, "mean_absolute_difference_as_percent_of_the_mean_size": 6.7, "mean_absolute_difference_in_changes_between_members_as_percent_of_their_mean_size": 10.5}}}, {"quantity": "the deep state's energy over that on the face, in eV", "methods_and_checks": ["Plane-wave PAW DFT in VASP 6.6.1, with its usual datasets at 450 eV. rev-vdW-DF2 made the structures, from the proposals of the learned potential PET-MAD. RPBE, BEEF-vdW and r²SCAN+rVV10 are single points on those, with all lengths scaled to each one's own lattice. The face is an ideal one, in a small cell with no other defect, and energies are electronic unless they say otherwise. The shallow zone is the first 2 to 3 Å under the face, and the deep one the next as many. The values are for one atom going under, while any others stay on the face. Our check against measurements, mostly quoted ones, had only lone atoms in pure metals, with no halogen and only two on a lattice site. It added the interstitials' zero-point energies. For the deepest H's energy against the enthalpy of solution in the bulk, in 14 cases (H), rev-vdW-DF2 was off by a mean 0.11 eV (24% of their mean size), and by 21% in the changes between them, which met our mark. The first figure is 42% in RPBE, 52% in BEEF-vdW and 23% in r²SCAN+rVV10. For the face's state against the deepest, beside the enthalpy of segregation, in 15 cases (C, S, Si and H), rev-vdW-DF2 was off by a mean 0.29 eV (23% of their mean size), and by 56% in the changes between them, which missed our mark. The first figure is 25% in RPBE, 25% in BEEF-vdW and 30% in r²SCAN+rVV10. Those on a lattice site were off by 0.70 eV (50%) and 0.75 eV (79%), against measurements that we had marked beforehand as weak. For the barriers against measured ones, most of which are of diffusion in the bulk and were set beside the inner hop's, in 15 cases (C, H, N and O), rev-vdW-DF2 was off by a mean 0.24 eV (18% of their mean size), and by 34% in the changes between them, which missed our mark. The first figure is 17% in RPBE, 19% in BEEF-vdW and 19% in r²SCAN+rVV10."], "members": [{"member": "1.4 on each nm²", "rev-vdW-DF2": 1.64, "RPBE": 1.62, "BEEF-vdW": 1.67, "r²SCAN+rVV10": 1.82}, {"member": "9.6 on each nm²", "rev-vdW-DF2": 1.67, "RPBE": 1.58, "BEEF-vdW": 1.65, "r²SCAN+rVV10": 1.84}], "agreement": {"margin": 0.05, "all methods": {"on_each_member's_sign": {"agree": 2, "disagree": 0}, "on_each_pair's_order": {"agree": 0, "disagree": 0, "too_close_to_tell": 1}}, "RPBE against rev-vdW-DF2": {"on_each_member's_sign": {"agree": 2, "disagree": 0}, "on_each_pair's_order": {"agree": 0, "disagree": 0, "too_close_to_tell": 1}, "mean_difference": -0.055, "mean_absolute_difference_as_percent_of_the_mean_size": 3.3, "mean_absolute_difference_in_changes_between_members_as_percent_of_their_mean_size": null}, "BEEF-vdW against rev-vdW-DF2": {"on_each_member's_sign": {"agree": 2, "disagree": 0}, "on_each_pair's_order": {"agree": 0, "disagree": 0, "too_close_to_tell": 1}, "mean_difference": 0.005, "mean_absolute_difference_as_percent_of_the_mean_size": 1.5, "mean_absolute_difference_in_changes_between_members_as_percent_of_their_mean_size": null}, "r²SCAN+rVV10 against rev-vdW-DF2": {"on_each_member's_sign": {"agree": 2, "disagree": 0}, "on_each_pair's_order": {"agree": 0, "disagree": 0, "too_close_to_tell": 1}, "mean_difference": 0.175, "mean_absolute_difference_as_percent_of_the_mean_size": 10.6, "mean_absolute_difference_in_changes_between_members_as_percent_of_their_mean_size": null}}}, {"quantity": "the barrier from the face to the shallow state, in eV", "methods_and_checks": ["Plane-wave PAW DFT in VASP 6.6.1, with its usual datasets at 450 eV. rev-vdW-DF2 made the structures, from the proposals of the learned potential PET-MAD. RPBE, BEEF-vdW and r²SCAN+rVV10 are single points on those, with all lengths scaled to each one's own lattice. The face is an ideal one, in a small cell with no other defect, and energies are electronic unless they say otherwise. The shallow zone is the first 2 to 3 Å under the face, and the deep one the next as many. The values are for one atom going under, while any others stay on the face. Our check against measurements, mostly quoted ones, had only lone atoms in pure metals, with no halogen and only two on a lattice site. It added the interstitials' zero-point energies. For the deepest H's energy against the enthalpy of solution in the bulk, in 14 cases (H), rev-vdW-DF2 was off by a mean 0.11 eV (24% of their mean size), and by 21% in the changes between them, which met our mark. The first figure is 42% in RPBE, 52% in BEEF-vdW and 23% in r²SCAN+rVV10. For the face's state against the deepest, beside the enthalpy of segregation, in 15 cases (C, S, Si and H), rev-vdW-DF2 was off by a mean 0.29 eV (23% of their mean size), and by 56% in the changes between them, which missed our mark. The first figure is 25% in RPBE, 25% in BEEF-vdW and 30% in r²SCAN+rVV10. Those on a lattice site were off by 0.70 eV (50%) and 0.75 eV (79%), against measurements that we had marked beforehand as weak. For the barriers against measured ones, most of which are of diffusion in the bulk and were set beside the inner hop's, in 15 cases (C, H, N and O), rev-vdW-DF2 was off by a mean 0.24 eV (18% of their mean size), and by 34% in the changes between them, which missed our mark. The first figure is 17% in RPBE, 19% in BEEF-vdW and 19% in r²SCAN+rVV10."], "members": [{"member": "1.4 on each nm²", "rev-vdW-DF2": 1.17, "RPBE": 1.15, "BEEF-vdW": 1.18, "r²SCAN+rVV10": 1.22}, {"member": "9.6 on each nm²", "rev-vdW-DF2": 1.33, "RPBE": 1.22, "BEEF-vdW": 1.29, "r²SCAN+rVV10": 1.38}], "agreement": {"margin": 0.05, "all methods": {"on_each_member's_sign": {"agree": 2, "disagree": 0}, "on_each_pair's_order": {"agree": 1, "disagree": 0}}, "RPBE against rev-vdW-DF2": {"on_each_member's_sign": {"agree": 2, "disagree": 0}, "on_each_pair's_order": {"agree": 1, "disagree": 0}, "mean_difference": -0.065, "mean_absolute_difference_as_percent_of_the_mean_size": 5.2, "mean_absolute_difference_in_changes_between_members_as_percent_of_their_mean_size": 56.2}, "BEEF-vdW against rev-vdW-DF2": {"on_each_member's_sign": {"agree": 2, "disagree": 0}, "on_each_pair's_order": {"agree": 1, "disagree": 0}, "mean_difference": -0.015, "mean_absolute_difference_as_percent_of_the_mean_size": 2.0, "mean_absolute_difference_in_changes_between_members_as_percent_of_their_mean_size": 31.2}, "r²SCAN+rVV10 against rev-vdW-DF2": {"on_each_member's_sign": {"agree": 2, "disagree": 0}, "on_each_pair's_order": {"agree": 1, "disagree": 0}, "mean_difference": 0.05, "mean_absolute_difference_as_percent_of_the_mean_size": 4.0, "mean_absolute_difference_in_changes_between_members_as_percent_of_their_mean_size": 0.0}}}]}